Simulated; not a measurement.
{"material": "amorphous Ta₀.₉Be₀.₁O₁.₄₃N₀.₆₁ on 4H-SiC", "family": "amorphous insulators on GaN and silicon carbide", "design": {"channel": "4H-SiC", "host": "Ta", "guest": "Be", "share": 0.1, "nitrogen": 0.3}, "what": "one periodic stack of amorphous Ta₀.₉Be₀.₁O₁.₄₃N₀.₆₁ and 4H-SiC(0001), with two interfaces", "formula": "Be3Ta29C120H24N23O53Si120", "method": "Quenched from the melt with the learned potential PET-MAD, and partly relaxed in r²SCAN with the channel's inner planes held. The barriers use this stack's line-up, HSE06 edges for the channel, and dielectric-dependent PBE0 edges for the vibrating glass. The channel is two mirrored halves, whose backs are capped with hydrogen and face each other across a gap.", "check_against_measurements": {"summary": "Barriers for holes were compared with 18 photoemission values from three groups, mostly of simple oxides on GaN. A change of insulator within one group's values was 0.63 eV off, against 1.03 eV for predicting no change, but among the metal oxides alone it was hardly better than predicting no change. Barriers for electrons failed the same check (1.6 eV off, no better than no change), and oxynitrides, the interface's own dipole and the other properties are unchecked.", "properties": {"barrier for holes": {"bar": "missed, with an error in a change of 0.63 eV, where 0.5 was allowed and predicting no change gives 1.03", "least_change_taken_as_resolved": "0.65 eV"}}, "failed": {"barrier for electrons": "an error in a change of 1.63 eV, against a bar of 0.50 and 1.60 for predicting no change"}}, "known_limit": "Against 12 measured cases on GaN and SiC, ten of this method's conduction edges were within about 0.8 eV, as often high as low. MgO's was about 3 eV too low, and that of an oxide of Al and Ti 1.5 eV too high. So a change in the barrier for electrons between insulators was no better than predicting none.", "caveats": ["By our own rule, a cell is partly crystallised if its cations' strongest Bragg peak is over half a perfect crystal's. Glassy ones have 0.15 to 0.4 of it, and some lie between.", "The hybrid's gaps of these glasses can miss those of real films by about 2 eV either way. Silica's is 9.9 eV against a measured 8.9 (Afanas'ev and Stesmans, 2000), and MgO's barriers on GaN are 2.3 eV for holes and 0.1 for electrons, against a measured 1.2 and 2.8 (Supardan and colleagues, 2019)."], "quench_ps": 13.8, "partly_crystallised": false, "strongest_bragg_peak_of_the_cations": 0.21, "barriers_ev": {"electrons": -0.121, "holes": 0.861}, "r2scan_gap_at_one_k_point_ev": 2.213, "largest_force_left_ev_angstrom": 0.104, "structure_from_learned_potential": {"lattice_angstrom": [[9.228, 5.328, 0.0], [-9.228, 5.328, 0.0], [0.0, 0.0, 45.352]], "sites_fractional": [["Si", 0.0035, 0.5008, 0.6055], ["Si", 0.1684, 0.8392, 0.6067], ["Si", 0.0032, 0.0064, 0.6044], ["Si", 0.1678, 0.3399, 0.6027], ["Si", 0.3379, 0.6677, 0.6055], ["Si", 0.3331, 0.1679, 0.6042], ["Si", 0.5022, 0.5025, 0.6048], ["Si", 0.6707, 0.8351, 0.6047], ["Si", 0.4964, 0.0005, 0.604], ["Si", 0.669, 0.3341, 0.6041], ["Si", 0.8342, 0.6697, 0.6048], ["Si", 0.8334, 0.167, 0.603], ["C", 0.1703, 0.6703, 0.5927], ["C", 0.3322, 0.0026, 0.5902], ["C", 0.1687, 0.171, 0.5902], ["C", 0.3368, 0.5038, 0.5899], ["C", 0.5023, 0.8345, 0.591], ["C", 0.5005, 0.3349, 0.5911], ["C", 0.6678, 0.6678, 0.5904], ["C", 0.8351, 0.0005, 0.59], ["C", 0.6656, 0.1655, 0.5901], ["C", 0.8377, 0.5039, 0.5914], ["C", 0.0012, 0.8369, 0.5917], ["C", 0.9994, 0.3352, 0.5897], ["Si", 0.1675, 0.6676, 0.5498], ["Si", 0.3329, 0.0004, 0.5488], ["Si", 0.167, 0.1671, 0.5487], ["Si", 0.3343, 0.5012, 0.5486], ["Si", 0.5003, 0.8331, 0.5491], ["Si", 0.4998, 0.3335, 0.5491], ["Si", 0.6667, 0.6669, 0.5489], ["Si", 0.8334, 0.9996, 0.5486], ["Si", 0.6661, 0.1662, 0.5487], ["Si", 0.8345, 0.5009, 0.5493], ["Si", 0.0002, 0.8339, 0.5494], ["Si", 0.9997, 0.3339, 0.5485], ["C", 0.1667, 0.5, 0.535], ["C", 0.3333, 0.8333, 0.535], ["C", 0.1667, 1.0, 0.535], ["C", 0.3333, 0.3333, 0.535], ["C", 0.5, 0.6667, 0.535], ["C", 0.5, 0.1667, 0.535], ["C", 0.6667, 0.5, 0.535], ["C", 0.8333, 0.8333, 0.535], ["C", 0.6667, 1.0, 0.535], ["C", 0.8333, 0.3333, 0.535], ["C", 0.0, 0.6667, 0.535], ["C", 0.0, 0.1667, 0.535], ["Si", 0.1667, 0.5, 0.4932], ["Si", 0.3333, 0.8333, 0.4932], ["Si", 0.1667, 1.0, 0.4932], ["Si", 0.3333, 0.3333, 0.4932], ["Si", 0.5, 0.6667, 0.4932], ["Si", 0.5, 0.1667, 0.4932], ["Si", 0.6667, 0.5, 0.4932], ["Si", 0.8333, 0.8333, 0.4932], ["Si", 0.6667, 1.0, 0.4932], ["Si", 0.8333, 0.3333, 0.4932], ["Si", 0.0, 0.6667, 0.4932], ["Si", 0.0, 0.1667, 0.4932], ["C", 0.1667, 0.6667, 0.4793], ["C", 0.3333, 0.0, 0.4793], ["C", 0.1667, 0.1667, 0.4793], ["C", 0.3333, 0.5, 0.4793], ["C", 0.5, 0.8333, 0.4793], ["C", 0.5, 0.3333, 0.4793], ["C", 0.6667, 0.6667, 0.4793], ["C", 0.8333, 0.0, 0.4793], ["C", 0.6667, 0.1667, 0.4793], ["C", 0.8333, 0.5, 0.4793], ["C", 0.0, 0.8333, 0.4793], ["C", 0.0, 0.3333, 0.4793], ["Si", 0.1667, 0.6667, 0.4377], ["Si", 0.3333, 0.0, 0.4377], ["Si", 0.1667, 0.1667, 0.4377], ["Si", 0.3333, 0.5, 0.4377], ["Si", 0.5, 0.8333, 0.4377], ["Si", 0.5, 0.3333, 0.4377], ["Si", 0.6667, 0.6667, 0.4377], ["Si", 0.8333, 0.0, 0.4377], ["Si", 0.6667, 0.1667, 0.4377], ["Si", 0.8333, 0.5, 0.4377], ["Si", 0.0, 0.8333, 0.4377], ["Si", 0.0, 0.3333, 0.4377], ["C", 1.0, 0.5, 0.4239], ["C", 0.1667, 0.8333, 0.4239], ["C", 0.0, 0.0, 0.4239], ["C", 0.1667, 0.3333, 0.4239], ["C", 0.3333, 0.6667, 0.4239], ["C", 0.3333, 0.1667, 0.4239], ["C", 0.5, 0.5, 0.4239], ["C", 0.6667, 0.8333, 0.4239], ["C", 0.5, 1.0, 0.4239], ["C", 0.6667, 0.3333, 0.4239], ["C", 0.8333, 0.6667, 0.4239], ["C", 0.8333, 0.1667, 0.4239], ["Si", 1.0, 0.5, 0.3822], ["Si", 0.1667, 0.8333, 0.3822], ["Si", 0.0, 0.0, 0.3822], ["Si", 0.1667, 0.3333, 0.3822], ["Si", 0.3333, 0.6667, 0.3822], ["Si", 0.3333, 0.1667, 0.3822], ["Si", 0.5, 0.5, 0.3822], ["Si", 0.6667, 0.8333, 0.3822], ["Si", 0.5, 1.0, 0.3822], ["Si", 0.6667, 0.3333, 0.3822], ["Si", 0.8333, 0.6667, 0.3822], ["Si", 0.8333, 0.1667, 0.3822], ["C", 0.1667, 0.6667, 0.3683], ["C", 0.3333, 0.0, 0.3683], ["C", 0.1667, 0.1667, 0.3683], ["C", 0.3333, 0.5, 0.3683], ["C", 0.5, 0.8333, 0.3683], ["C", 0.5, 0.3333, 0.3683], ["C", 0.6667, 0.6667, 0.3683], ["C", 0.8333, 0.0, 0.3683], ["C", 0.6667, 0.1667, 0.3683], ["C", 0.8333, 0.5, 0.3683], ["C", 0.0, 0.8333, 0.3683], ["C", 0.0, 0.3333, 0.3683], ["H", 0.1667, 0.6667, 0.3447], ["H", 0.3333, 0.0, 0.3447], ["H", 0.1667, 0.1667, 0.3447], ["H", 0.3333, 0.5, 0.3447], ["H", 0.5, 0.8333, 0.3447], ["H", 0.5, 0.3333, 0.3447], ["H", 0.6667, 0.6667, 0.3447], ["H", 0.8333, 0.0, 0.3447], ["H", 0.6667, 0.1667, 0.3447], ["H", 0.8333, 0.5, 0.3447], ["H", 0.0, 0.8333, 0.3447], ["H", 0.0, 0.3333, 0.3447], ["Si", 0.9984, 0.5017, 0.0014], ["Si", 0.1628, 0.8348, 0.001], ["Si", 0.9998, 0.0031, 0.0002], ["Si", 0.1609, 0.3325, 0.9987], ["Si", 0.331, 0.667, 0.0013], ["Si", 0.331, 0.1676, 0.0014], ["Si", 0.5, 0.5019, 0.9994], ["Si", 0.6625, 0.8333, 0.9988], ["Si", 0.4965, 0.0007, 0.0002], ["Si", 0.6629, 0.3333, 0.9999], ["Si", 0.8326, 0.6671, 0.0006], ["Si", 0.8223, 0.1607, 0.9977], ["C", 0.1655, 0.6688, 0.0146], ["C", 0.3308, 0.9996, 0.0142], ["C", 0.1647, 0.1694, 0.0143], ["C", 0.3301, 0.4987, 0.0132], ["C", 0.4981, 0.834, 0.0137], ["C", 0.4983, 0.3345, 0.014], ["C", 0.6664, 0.6697, 0.0133], ["C", 0.8298, 0.9992, 0.0128], ["C", 0.6627, 0.1672, 0.0135], ["C", 0.8305, 0.4997, 0.0142], ["C", 0.9969, 0.8347, 0.0141], ["C", 0.9928, 0.3299, 0.0126], ["Si", 0.1667, 0.6672, 0.056], ["Si", 0.3331, 0.9998, 0.0557], ["Si", 0.1664, 0.1677, 0.0556], ["Si", 0.3327, 0.4992, 0.0552], ["Si", 0.5, 0.8335, 0.0555], ["Si", 0.4999, 0.3337, 0.0555], ["Si", 0.6668, 0.6677, 0.0552], ["Si", 0.8326, 0.9999, 0.0549], ["Si", 0.6664, 0.167, 0.0552], ["Si", 0.8325, 0.4997, 0.0557], ["Si", 0.9992, 0.8336, 0.0557], ["Si", 0.9982, 0.3319, 0.0549], ["C", 0.1667, 0.5, 0.0693], ["C", 0.3333, 0.8333, 0.0693], ["C", 0.1667, 1.0, 0.0693], ["C", 0.3333, 0.3333, 0.0693], ["C", 0.5, 0.6667, 0.0693], ["C", 0.5, 0.1667, 0.0693], ["C", 0.6667, 0.5, 0.0693], ["C", 0.8333, 0.8333, 0.0693], ["C", 0.6667, 1.0, 0.0693], ["C", 0.8333, 0.3333, 0.0693], ["C", 0.0, 0.6667, 0.0693], ["C", 0.0, 0.1667, 0.0693], ["Si", 0.1667, 0.5, 0.111], ["Si", 0.3333, 0.8333, 0.111], ["Si", 0.1667, 1.0, 0.111], ["Si", 0.3333, 0.3333, 0.111], ["Si", 0.5, 0.6667, 0.111], ["Si", 0.5, 0.1667, 0.111], ["Si", 0.6667, 0.5, 0.111], ["Si", 0.8333, 0.8333, 0.111], ["Si", 0.6667, 1.0, 0.111], ["Si", 0.8333, 0.3333, 0.111], ["Si", 0.0, 0.6667, 0.111], ["Si", 0.0, 0.1667, 0.111], ["C", 0.1667, 0.6667, 0.1249], ["C", 0.3333, 0.0, 0.1249], ["C", 0.1667, 0.1667, 0.1249], ["C", 0.3333, 0.5, 0.1249], ["C", 0.5, 0.8333, 0.1249], ["C", 0.5, 0.3333, 0.1249], ["C", 0.6667, 0.6667, 0.1249], ["C", 0.8333, 0.0, 0.1249], ["C", 0.6667, 0.1667, 0.1249], ["C", 0.8333, 0.5, 0.1249], ["C", 0.0, 0.8333, 0.1249], ["C", 0.0, 0.3333, 0.1249], ["Si", 0.1667, 0.6667, 0.1666], ["Si", 0.3333, 0.0, 0.1666], ["Si", 0.1667, 0.1667, 0.1666], ["Si", 0.3333, 0.5, 0.1666], ["Si", 0.5, 0.8333, 0.1666], ["Si", 0.5, 0.3333, 0.1666], ["Si", 0.6667, 0.6667, 0.1666], ["Si", 0.8333, 0.0, 0.1666], ["Si", 0.6667, 0.1667, 0.1666], ["Si", 0.8333, 0.5, 0.1666], ["Si", 0.0, 0.8333, 0.1666], ["Si", 0.0, 0.3333, 0.1666], ["C", 1.0, 0.5, 0.1803], ["C", 0.1667, 0.8333, 0.1803], ["C", 0.0, 0.0, 0.1803], ["C", 0.1667, 0.3333, 0.1803], ["C", 0.3333, 0.6667, 0.1803], ["C", 0.3333, 0.1667, 0.1803], ["C", 0.5, 0.5, 0.1803], ["C", 0.6667, 0.8333, 0.1803], ["C", 0.5, 1.0, 0.1803], ["C", 0.6667, 0.3333, 0.1803], ["C", 0.8333, 0.6667, 0.1803], ["C", 0.8333, 0.1667, 0.1803], ["Si", 1.0, 0.5, 0.2221], ["Si", 0.1667, 0.8333, 0.2221], ["Si", 0.0, 0.0, 0.2221], ["Si", 0.1667, 0.3333, 0.2221], ["Si", 0.3333, 0.6667, 0.2221], ["Si", 0.3333, 0.1667, 0.2221], ["Si", 0.5, 0.5, 0.2221], ["Si", 0.6667, 0.8333, 0.2221], ["Si", 0.5, 1.0, 0.2221], ["Si", 0.6667, 0.3333, 0.2221], ["Si", 0.8333, 0.6667, 0.2221], ["Si", 0.8333, 0.1667, 0.2221], ["C", 0.1667, 0.6667, 0.236], ["C", 0.3333, 0.0, 0.236], ["C", 0.1667, 0.1667, 0.236], ["C", 0.3333, 0.5, 0.236], ["C", 0.5, 0.8333, 0.236], ["C", 0.5, 0.3333, 0.236], ["C", 0.6667, 0.6667, 0.236], ["C", 0.8333, 0.0, 0.236], ["C", 0.6667, 0.1667, 0.236], ["C", 0.8333, 0.5, 0.236], ["C", 0.0, 0.8333, 0.236], ["C", 0.0, 0.3333, 0.236], ["H", 0.1667, 0.6667, 0.2596], ["H", 0.3333, 0.0, 0.2596], ["H", 0.1667, 0.1667, 0.2596], ["H", 0.3333, 0.5, 0.2596], ["H", 0.5, 0.8333, 0.2596], ["H", 0.5, 0.3333, 0.2596], ["H", 0.6667, 0.6667, 0.2596], ["H", 0.8333, 0.0, 0.2596], ["H", 0.6667, 0.1667, 0.2596], ["H", 0.8333, 0.5, 0.2596], ["H", 0.0, 0.8333, 0.2596], ["H", 0.0, 0.3333, 0.2596], ["Ta", 0.7773, 0.0003, 0.8684], ["O", 0.8184, 0.6725, 0.641], ["O", 0.9416, 0.9908, 0.8604], ["N", 0.1768, 0.8639, 0.6439], ["O", 0.7445, 0.4173, 0.8426], ["Ta", 0.0621, 0.4076, 0.6747], ["O", 0.1267, 0.1306, 0.9179], ["O", 0.1483, 0.8372, 0.9647], ["O", 0.77, 0.0741, 0.9064], ["Ta", 0.6846, 0.3117, 0.6798], ["O", 0.4675, 0.9123, 0.9079], ["O", 0.8429, 0.1693, 0.8482], ["N", 0.8255, 0.6769, 0.7411], ["O", 0.1075, 0.5629, 0.9152], ["Ta", 0.0596, 0.9372, 0.8345], ["O", 0.3651, 0.0938, 0.909], ["O", 0.6461, 0.2549, 0.7334], ["O", 0.2458, 0.7425, 0.8616], ["O", 0.869, 0.8832, 0.6923], ["O", 0.3583, 0.7188, 0.8083], ["N", 0.4922, 0.4561, 0.7403], ["O", 0.5709, 0.6961, 0.6974], ["N", 0.6742, 0.3277, 0.6407], ["Ta", 0.1761, 0.1983, 0.6652], ["N", 0.0172, 0.5951, 0.8147], ["O", 0.7888, 0.1297, 0.9622], ["O", 0.578, 0.4849, 0.9024], ["O", 0.0189, 0.4913, 0.6416], ["Ta", 0.1805, 0.5913, 0.8313], ["Ta", 0.5256, 0.7138, 0.8203], ["Ta", 0.5542, 0.0401, 0.7241], ["Ta", 0.3009, 0.9065, 0.8865], ["O", 0.5032, 0.9996, 0.964], ["Ta", 0.5501, 0.7177, 0.7411], ["O", 0.6331, 0.8952, 0.838], ["Ta", 0.2098, 0.0317, 0.9343], ["N", 0.5292, 0.5144, 0.9626], ["O", 0.6386, 0.7987, 0.896], ["Be", 0.1248, 0.1319, 0.7695], ["N", 0.3778, 0.9497, 0.7488], ["Be", 0.0685, 0.1646, 0.946], ["N", 0.4691, 0.9783, 0.6415], ["Be", 0.3412, 0.4907, 0.6563], ["O", 0.3499, 0.5259, 0.9091], ["O", 0.0123, 0.0349, 0.641], ["Ta", 0.0221, 0.2718, 0.8195], ["O", 0.3583, 0.6607, 0.643], ["Ta", 0.6268, 0.9722, 0.9368], ["N", 0.2429, 0.1342, 0.6986], ["Ta", 0.3579, 0.0518, 0.7817], ["Ta", 0.7275, 0.3141, 0.8071], ["O", 0.9658, 0.7657, 0.8629], ["N", 0.7592, 0.4639, 0.7791], ["O", 0.3879, 0.5903, 0.8517], ["N", 0.6411, 0.6362, 0.8466], ["Ta", 0.8142, 0.6256, 0.8413], ["Ta", 0.5026, 0.8528, 0.664], ["O", 0.665, 0.3436, 0.9632], ["Ta", 0.5242, 0.6089, 0.8835], ["O", 0.874, 0.3405, 0.6897], ["O", 0.1402, 0.2624, 0.749], ["Ta", 0.0177, 0.6581, 0.9348], ["Ta", 0.6632, 0.4947, 0.9407], ["O", 0.0263, 0.979, 0.7532], ["O", 0.3161, 0.1613, 0.6414], ["O", 0.0148, 0.5235, 0.9657], ["O", 0.8688, 0.26, 0.7962], ["O", 0.3252, 0.1548, 0.9657], ["N", 0.1401, 0.8372, 0.9117], ["Ta", 0.2362, 0.7367, 0.7258], ["O", 0.1887, 0.9325, 0.8033], ["N", 0.1821, 0.3625, 0.6402], ["O", 0.0726, 0.1206, 0.8096], ["O", 0.2266, 0.9953, 0.858], ["N", 0.6791, 0.842, 0.6436], ["O", 0.3528, 0.6611, 0.7418], ["O", 0.4986, 0.1429, 0.6892], ["O", 0.8486, 0.5708, 0.9142], ["N", 0.2646, 0.4, 0.69], ["Ta", 0.9707, 0.8521, 0.7227], ["O", 0.2988, 0.1743, 0.766], ["Ta", 0.2214, 0.5086, 0.9378], ["O", 0.0007, 0.1887, 0.6845], ["N", 0.1455, 0.3296, 0.9602], ["Ta", 0.6627, 0.63, 0.6678], ["O", 0.1404, 0.5734, 0.6999], ["O", 0.5843, 0.6896, 0.7827], ["N", 0.621, 0.9149, 0.7422], ["O", 0.6468, 0.8395, 0.9619], ["Ta", 0.2948, 0.3066, 0.7251], ["Ta", 0.9396, 0.6534, 0.782], ["O", 0.8387, 0.1592, 0.6387], ["O", 0.1344, 0.8441, 0.7055], ["N", 0.382, 0.8652, 0.6957], ["Ta", 0.2979, 0.9825, 0.6731], ["N", 0.6875, 0.4892, 0.6932], ["O", 0.0822, 0.4071, 0.8522], ["N", 0.5378, 0.163, 0.8021], ["O", 0.1653, 0.4355, 0.8015], ["N", 0.671, 0.0148, 0.6885], ["N", 0.8972, 0.77, 0.8091], ["Ta", 0.8235, 0.0179, 0.668], ["O", 0.3244, 0.6599, 0.9647], ["Ta", 0.6691, 0.4619, 0.7378], ["O", 0.8402, 0.6551, 0.9638], ["O", 0.0962, 0.7017, 0.7552], ["O", 0.0181, 0.0203, 0.9644], ["N", 0.5022, 0.5142, 0.6434]]}, "structure_after_r2scan": {"lattice_angstrom": [[9.228, 5.328, 0.0], [-9.228, 5.328, 0.0], [0.0, 0.0, 45.352]], "sites_fractional": [["Si", 0.0042, 0.4971, 0.6056], ["Si", 0.1687, 0.8356, 0.6065], ["Si", 0.0035, 0.0031, 0.604], ["Si", 0.1686, 0.3359, 0.603], ["Si", 0.3381, 0.6641, 0.605], ["Si", 0.3344, 0.1649, 0.6038], ["Si", 0.5027, 0.4992, 0.6046], ["Si", 0.6716, 0.8325, 0.6044], ["Si", 0.497, 0.9975, 0.6038], ["Si", 0.6695, 0.3312, 0.6042], ["Si", 0.8344, 0.6663, 0.6048], ["Si", 0.8342, 0.1636, 0.6035], ["C", 0.1703, 0.6672, 0.5926], ["C", 0.3329, 0.9996, 0.5901], ["C", 0.1694, 0.168, 0.5901], ["C", 0.337, 0.5005, 0.5899], ["C", 0.5027, 0.8318, 0.5908], ["C", 0.5015, 0.3323, 0.591], ["C", 0.6685, 0.6652, 0.5904], ["C", 0.8358, 0.9984, 0.5899], ["C", 0.6668, 0.1634, 0.5904], ["C", 0.8382, 0.501, 0.5915], ["C", 0.0013, 0.8337, 0.5917], ["C", 0.9999, 0.3319, 0.59], ["Si", 0.1674, 0.667, 0.5497], ["Si", 0.333, 0.9998, 0.5488], ["Si", 0.167, 0.1668, 0.5486], ["Si", 0.3343, 0.5004, 0.5486], ["Si", 0.5005, 0.8328, 0.549], ["Si", 0.4999, 0.3331, 0.549], ["Si", 0.6668, 0.6664, 0.5488], ["Si", 0.8335, 0.9993, 0.5486], ["Si", 0.6664, 0.1658, 0.5488], ["Si", 0.8346, 0.5004, 0.5494], ["Si", 0.0002, 0.8333, 0.5494], ["Si", 0.9997, 0.3331, 0.5487], ["C", 0.1667, 0.5, 0.535], ["C", 0.3333, 0.8333, 0.535], ["C", 0.1667, 1.0, 0.535], ["C", 0.3333, 0.3333, 0.535], ["C", 0.5, 0.6667, 0.535], ["C", 0.5, 0.1667, 0.535], ["C", 0.6667, 0.5, 0.535], ["C", 0.8333, 0.8333, 0.535], ["C", 0.6667, 1.0, 0.535], ["C", 0.8333, 0.3333, 0.535], ["C", 0.0, 0.6667, 0.535], ["C", 0.0, 0.1667, 0.535], ["Si", 0.1667, 0.5, 0.4932], ["Si", 0.3333, 0.8333, 0.4932], ["Si", 0.1667, 1.0, 0.4932], ["Si", 0.3333, 0.3333, 0.4932], ["Si", 0.5, 0.6667, 0.4932], ["Si", 0.5, 0.1667, 0.4932], ["Si", 0.6667, 0.5, 0.4932], ["Si", 0.8333, 0.8333, 0.4932], ["Si", 0.6667, 1.0, 0.4932], ["Si", 0.8333, 0.3333, 0.4932], ["Si", 0.0, 0.6667, 0.4932], ["Si", 0.0, 0.1667, 0.4932], ["C", 0.1667, 0.6667, 0.4793], ["C", 0.3333, 0.0, 0.4793], ["C", 0.1667, 0.1667, 0.4793], ["C", 0.3333, 0.5, 0.4793], ["C", 0.5, 0.8333, 0.4793], ["C", 0.5, 0.3333, 0.4793], ["C", 0.6667, 0.6667, 0.4793], ["C", 0.8333, 0.0, 0.4793], ["C", 0.6667, 0.1667, 0.4793], ["C", 0.8333, 0.5, 0.4793], ["C", 0.0, 0.8333, 0.4793], ["C", 0.0, 0.3333, 0.4793], ["Si", 0.1667, 0.6667, 0.4377], ["Si", 0.3333, 0.0, 0.4377], ["Si", 0.1667, 0.1667, 0.4377], ["Si", 0.3333, 0.5, 0.4377], ["Si", 0.5, 0.8333, 0.4377], ["Si", 0.5, 0.3333, 0.4377], ["Si", 0.6667, 0.6667, 0.4377], ["Si", 0.8333, 0.0, 0.4377], ["Si", 0.6667, 0.1667, 0.4377], ["Si", 0.8333, 0.5, 0.4377], ["Si", 0.0, 0.8333, 0.4377], ["Si", 0.0, 0.3333, 0.4377], ["C", 1.0, 0.5, 0.4239], ["C", 0.1667, 0.8333, 0.4239], ["C", 0.0, 0.0, 0.4239], ["C", 0.1667, 0.3333, 0.4239], ["C", 0.3333, 0.6667, 0.4239], ["C", 0.3333, 0.1667, 0.4239], ["C", 0.5, 0.5, 0.4239], ["C", 0.6667, 0.8333, 0.4239], ["C", 0.5, 1.0, 0.4239], ["C", 0.6667, 0.3333, 0.4239], ["C", 0.8333, 0.6667, 0.4239], ["C", 0.8333, 0.1667, 0.4239], ["Si", 1.0, 0.5, 0.3822], ["Si", 0.1667, 0.8333, 0.3822], ["Si", 0.0, 0.0, 0.3822], ["Si", 0.1667, 0.3333, 0.3822], ["Si", 0.3333, 0.6667, 0.3822], ["Si", 0.3333, 0.1667, 0.3822], ["Si", 0.5, 0.5, 0.3822], ["Si", 0.6667, 0.8333, 0.3822], ["Si", 0.5, 1.0, 0.3822], ["Si", 0.6667, 0.3333, 0.3822], ["Si", 0.8333, 0.6667, 0.3822], ["Si", 0.8333, 0.1667, 0.3822], ["C", 0.1667, 0.6667, 0.3683], ["C", 0.3333, 0.0, 0.3683], ["C", 0.1667, 0.1667, 0.3683], ["C", 0.3333, 0.5, 0.3683], ["C", 0.5, 0.8333, 0.3683], ["C", 0.5, 0.3333, 0.3683], ["C", 0.6667, 0.6667, 0.3683], ["C", 0.8333, 0.0, 0.3683], ["C", 0.6667, 0.1667, 0.3683], ["C", 0.8333, 0.5, 0.3683], ["C", 0.0, 0.8333, 0.3683], ["C", 0.0, 0.3333, 0.3683], ["H", 0.1667, 0.6667, 0.3447], ["H", 0.3333, 0.0, 0.3447], ["H", 0.1667, 0.1667, 0.3447], ["H", 0.3333, 0.5, 0.3447], ["H", 0.5, 0.8333, 0.3447], ["H", 0.5, 0.3333, 0.3447], ["H", 0.6667, 0.6667, 0.3447], ["H", 0.8333, 0.0, 0.3447], ["H", 0.6667, 0.1667, 0.3447], ["H", 0.8333, 0.5, 0.3447], ["H", 0.0, 0.8333, 0.3447], ["H", 0.0, 0.3333, 0.3447], ["Si", 0.9992, 0.5017, 0.0011], ["Si", 0.1624, 0.8341, 0.0007], ["Si", 0.9999, 0.0025, 0.9999], ["Si", 0.1612, 0.3313, 0.9985], ["Si", 0.331, 0.6665, 0.0012], ["Si", 0.3311, 0.1663, 0.001], ["Si", 0.5008, 0.5016, 0.9991], ["Si", 0.663, 0.8339, 0.9988], ["Si", 0.4963, 0.0005, 0.0002], ["Si", 0.6633, 0.3329, 0.9999], ["Si", 0.8331, 0.6669, 0.0005], ["Si", 0.8237, 0.1623, 0.9983], ["C", 0.1658, 0.6687, 0.0144], ["C", 0.3304, 0.9989, 0.014], ["C", 0.1653, 0.1685, 0.0141], ["C", 0.3307, 0.4985, 0.013], ["C", 0.4979, 0.8336, 0.0136], ["C", 0.498, 0.3334, 0.0137], ["C", 0.6669, 0.6699, 0.0131], ["C", 0.8305, 0.9997, 0.0127], ["C", 0.6628, 0.167, 0.0136], ["C", 0.831, 0.4994, 0.014], ["C", 0.997, 0.8342, 0.014], ["C", 0.9939, 0.3305, 0.0126], ["Si", 0.1667, 0.6673, 0.0558], ["Si", 0.3329, 0.9995, 0.0556], ["Si", 0.1665, 0.1675, 0.0554], ["Si", 0.3327, 0.4989, 0.0551], ["Si", 0.4998, 0.8333, 0.0554], ["Si", 0.4996, 0.3333, 0.0553], ["Si", 0.667, 0.6678, 0.0551], ["Si", 0.8327, 0.9998, 0.0549], ["Si", 0.6662, 0.167, 0.0553], ["Si", 0.8327, 0.4995, 0.0556], ["Si", 0.9991, 0.8335, 0.0556], ["Si", 0.9984, 0.3321, 0.0549], ["C", 0.1667, 0.5, 0.0693], ["C", 0.3333, 0.8333, 0.0693], ["C", 0.1667, 1.0, 0.0693], ["C", 0.3333, 0.3333, 0.0693], ["C", 0.5, 0.6667, 0.0693], ["C", 0.5, 0.1667, 0.0693], ["C", 0.6667, 0.5, 0.0693], ["C", 0.8333, 0.8333, 0.0693], ["C", 0.6667, 1.0, 0.0693], ["C", 0.8333, 0.3333, 0.0693], ["C", 0.0, 0.6667, 0.0693], ["C", 0.0, 0.1667, 0.0693], ["Si", 0.1667, 0.5, 0.111], ["Si", 0.3333, 0.8333, 0.111], ["Si", 0.1667, 1.0, 0.111], ["Si", 0.3333, 0.3333, 0.111], ["Si", 0.5, 0.6667, 0.111], ["Si", 0.5, 0.1667, 0.111], ["Si", 0.6667, 0.5, 0.111], ["Si", 0.8333, 0.8333, 0.111], ["Si", 0.6667, 1.0, 0.111], ["Si", 0.8333, 0.3333, 0.111], ["Si", 0.0, 0.6667, 0.111], ["Si", 0.0, 0.1667, 0.111], ["C", 0.1667, 0.6667, 0.1249], ["C", 0.3333, 0.0, 0.1249], ["C", 0.1667, 0.1667, 0.1249], ["C", 0.3333, 0.5, 0.1249], ["C", 0.5, 0.8333, 0.1249], ["C", 0.5, 0.3333, 0.1249], ["C", 0.6667, 0.6667, 0.1249], ["C", 0.8333, 0.0, 0.1249], ["C", 0.6667, 0.1667, 0.1249], ["C", 0.8333, 0.5, 0.1249], ["C", 0.0, 0.8333, 0.1249], ["C", 0.0, 0.3333, 0.1249], ["Si", 0.1667, 0.6667, 0.1666], ["Si", 0.3333, 0.0, 0.1666], ["Si", 0.1667, 0.1667, 0.1666], ["Si", 0.3333, 0.5, 0.1666], ["Si", 0.5, 0.8333, 0.1666], ["Si", 0.5, 0.3333, 0.1666], ["Si", 0.6667, 0.6667, 0.1666], ["Si", 0.8333, 0.0, 0.1666], ["Si", 0.6667, 0.1667, 0.1666], ["Si", 0.8333, 0.5, 0.1666], ["Si", 0.0, 0.8333, 0.1666], ["Si", 0.0, 0.3333, 0.1666], ["C", 1.0, 0.5, 0.1803], ["C", 0.1667, 0.8333, 0.1803], ["C", 0.0, 0.0, 0.1803], ["C", 0.1667, 0.3333, 0.1803], ["C", 0.3333, 0.6667, 0.1803], ["C", 0.3333, 0.1667, 0.1803], ["C", 0.5, 0.5, 0.1803], ["C", 0.6667, 0.8333, 0.1803], ["C", 0.5, 1.0, 0.1803], ["C", 0.6667, 0.3333, 0.1803], ["C", 0.8333, 0.6667, 0.1803], ["C", 0.8333, 0.1667, 0.1803], ["Si", 1.0, 0.5, 0.2221], ["Si", 0.1667, 0.8333, 0.2221], ["Si", 0.0, 0.0, 0.2221], ["Si", 0.1667, 0.3333, 0.2221], ["Si", 0.3333, 0.6667, 0.2221], ["Si", 0.3333, 0.1667, 0.2221], ["Si", 0.5, 0.5, 0.2221], ["Si", 0.6667, 0.8333, 0.2221], ["Si", 0.5, 1.0, 0.2221], ["Si", 0.6667, 0.3333, 0.2221], ["Si", 0.8333, 0.6667, 0.2221], ["Si", 0.8333, 0.1667, 0.2221], ["C", 0.1667, 0.6667, 0.236], ["C", 0.3333, 0.0, 0.236], ["C", 0.1667, 0.1667, 0.236], ["C", 0.3333, 0.5, 0.236], ["C", 0.5, 0.8333, 0.236], ["C", 0.5, 0.3333, 0.236], ["C", 0.6667, 0.6667, 0.236], ["C", 0.8333, 0.0, 0.236], ["C", 0.6667, 0.1667, 0.236], ["C", 0.8333, 0.5, 0.236], ["C", 0.0, 0.8333, 0.236], ["C", 0.0, 0.3333, 0.236], ["H", 0.1667, 0.6667, 0.2596], ["H", 0.3333, 0.0, 0.2596], ["H", 0.1667, 0.1667, 0.2596], ["H", 0.3333, 0.5, 0.2596], ["H", 0.5, 0.8333, 0.2596], ["H", 0.5, 0.3333, 0.2596], ["H", 0.6667, 0.6667, 0.2596], ["H", 0.8333, 0.0, 0.2596], ["H", 0.6667, 0.1667, 0.2596], ["H", 0.8333, 0.5, 0.2596], ["H", 0.0, 0.8333, 0.2596], ["H", 0.0, 0.3333, 0.2596], ["Ta", 0.7545, 0.0016, 0.8661], ["O", 0.8191, 0.6652, 0.6412], ["O", 0.9371, 0.0446, 0.8499], ["N", 0.1777, 0.8579, 0.6441], ["O", 0.7407, 0.4132, 0.8448], ["Ta", 0.0632, 0.3971, 0.6741], ["O", 0.1287, 0.1259, 0.9173], ["O", 0.1481, 0.8351, 0.9643], ["O", 0.7768, 0.0608, 0.9067], ["Ta", 0.6844, 0.2971, 0.6795], ["O", 0.4788, 0.9206, 0.9068], ["O", 0.734, 0.1476, 0.8513], ["N", 0.8307, 0.6532, 0.7423], ["O", 0.1041, 0.5569, 0.9144], ["Ta", 0.0552, 0.9304, 0.8316], ["O", 0.3639, 0.091, 0.9071], ["O", 0.6498, 0.2352, 0.7336], ["O", 0.2514, 0.7344, 0.8623], ["O", 0.8743, 0.8729, 0.6933], ["O", 0.3483, 0.6948, 0.8084], ["N", 0.4987, 0.4359, 0.7419], ["O", 0.5794, 0.6801, 0.6979], ["N", 0.6736, 0.3234, 0.6409], ["Ta", 0.1801, 0.188, 0.6654], ["N", 0.0254, 0.5783, 0.8177], ["O", 0.7908, 0.135, 0.9624], ["O", 0.58, 0.4821, 0.9025], ["O", 0.0209, 0.4853, 0.6416], ["Ta", 0.185, 0.5711, 0.8344], ["Ta", 0.5202, 0.6917, 0.8187], ["Ta", 0.558, 0.0221, 0.7243], ["Ta", 0.3062, 0.906, 0.885], ["O", 0.5012, 0.0002, 0.9639], ["Ta", 0.5561, 0.7018, 0.7408], ["O", 0.6315, 0.8757, 0.8337], ["Ta", 0.213, 0.0285, 0.9337], ["N", 0.531, 0.5128, 0.9623], ["O", 0.6366, 0.792, 0.8899], ["Be", 0.1343, 0.1137, 0.7688], ["N", 0.3794, 0.9259, 0.7496], ["Be", 0.0713, 0.1611, 0.9457], ["N", 0.4706, 0.9721, 0.6415], ["Be", 0.3435, 0.4762, 0.6568], ["O", 0.3504, 0.5264, 0.9099], ["O", 0.0125, 0.0276, 0.6406], ["Ta", 0.0365, 0.2503, 0.8204], ["O", 0.3606, 0.6572, 0.6422], ["Ta", 0.6342, 0.9808, 0.9378], ["N", 0.2418, 0.1183, 0.6984], ["Ta", 0.3573, 0.0275, 0.7823], ["Ta", 0.725, 0.2822, 0.8142], ["O", 0.9387, 0.7884, 0.8637], ["N", 0.7698, 0.4323, 0.7817], ["O", 0.3784, 0.5678, 0.8515], ["N", 0.6253, 0.6102, 0.8443], ["Ta", 0.8081, 0.6208, 0.8427], ["Ta", 0.5032, 0.8444, 0.6628], ["O", 0.6663, 0.3423, 0.963], ["Ta", 0.5183, 0.5976, 0.8827], ["O", 0.8761, 0.3327, 0.6891], ["O", 0.1493, 0.2475, 0.7493], ["Ta", 0.02, 0.6573, 0.9341], ["Ta", 0.6657, 0.4941, 0.9409], ["O", 0.0302, 0.9608, 0.7528], ["O", 0.3191, 0.1563, 0.6409], ["O", 0.0182, 0.5214, 0.9652], ["O", 0.874, 0.2345, 0.8015], ["O", 0.3257, 0.1528, 0.9652], ["N", 0.1458, 0.8332, 0.9106], ["Ta", 0.2424, 0.7212, 0.7267], ["O", 0.1824, 0.9061, 0.803], ["N", 0.1848, 0.3554, 0.6407], ["O", 0.094, 0.1054, 0.8055], ["O", 0.2173, 0.9831, 0.8563], ["N", 0.6802, 0.8372, 0.6432], ["O", 0.3586, 0.644, 0.7416], ["O", 0.4991, 0.1298, 0.6893], ["O", 0.852, 0.5755, 0.9131], ["N", 0.2762, 0.3862, 0.6901], ["Ta", 0.9718, 0.8314, 0.7231], ["O", 0.3068, 0.1511, 0.7644], ["Ta", 0.2186, 0.5061, 0.9383], ["O", 0.0039, 0.1806, 0.6841], ["N", 0.1464, 0.3262, 0.9599], ["Ta", 0.6632, 0.6086, 0.6684], ["O", 0.1488, 0.5614, 0.6993], ["O", 0.5862, 0.6706, 0.782], ["N", 0.6242, 0.8987, 0.7426], ["O", 0.6491, 0.8423, 0.9617], ["Ta", 0.3028, 0.2912, 0.7254], ["Ta", 0.944, 0.621, 0.7838], ["O", 0.8399, 0.1518, 0.6393], ["O", 0.1384, 0.8279, 0.7066], ["N", 0.386, 0.8528, 0.6956], ["Ta", 0.2976, 0.9695, 0.6738], ["N", 0.6837, 0.4695, 0.6946], ["O", 0.0692, 0.373, 0.8532], ["N", 0.536, 0.1434, 0.8036], ["O", 0.1798, 0.4139, 0.8036], ["N", 0.6736, 0.0043, 0.6888], ["N", 0.8972, 0.7472, 0.809], ["Ta", 0.8257, 0.006, 0.6683], ["O", 0.3247, 0.6585, 0.9644], ["Ta", 0.6755, 0.4408, 0.7401], ["O", 0.8408, 0.6539, 0.9635], ["O", 0.0954, 0.6682, 0.7554], ["O", 0.017, 0.0176, 0.964], ["N", 0.5031, 0.5056, 0.6433]]}, "definitions": "The barrier for holes is the channel's valence edge less the insulator's, and that for electrons is the insulator's conduction edge less the channel's. By our own rule, the glass's valence edge passes over one filled level for every 20 anions, which in oxides usually puts it 0.2 to 0.7 eV under the highest, and with nitrogen can put it further. Its conduction edge passes over up to as many empty levels that are spread over fewer than ten atoms.", "run_times": ["r²SCAN and HSE06 on the channel's crystal (8 atoms): 8 s on 16 vCPUs (Intel Xeon).", "melt, quench and vibrations of the glass with PET-MAD, 6 runs (101 atoms): 1,481 to 1,685 s each on 4 vCPUs (AMD EPYC).", "r²SCAN relaxation of the glass in the DFT code, 6 runs (101 atoms): 166 to 903 s each on 16 vCPUs (Intel Xeon).", "levels of the glass in the DFT code, once with HSE06 and twice with dielectric-dependent PBE0, 6 runs (101 atoms): 319 to 426 s each on 16 vCPUs (Intel Xeon).", "melt and quench of the insulator on the channel with PET-MAD, 10 runs (276 atoms): 1,083 to 1,763 s each on 16 vCPUs (AMD EPYC).", "r²SCAN relaxation of the stack in the DFT code, 10 runs (372 atoms): 235 to 681 s each on 16 vCPUs (Intel Xeon)."]}